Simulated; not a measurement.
{"formula": "Y5Co2O12", "space_group": "P1", "property": "altermagnetism and spin splitting", "method": {"name": "r²SCAN+U (U = 2.3 eV on Co)", "program": "dft", "known_error": "Its classing of a given order agreed with a second analysis for all 137 antiferromagnets in our tests, so it is as sure as the calculated order and structure."}, "notes": ["The remaining notes are on the crystal's structure and ground state.", "In our tests on oxides, the gap in r²SCAN with a U missed measured ones by 0.5 eV on average, and was about as often too wide as too narrow.", "r²SCAN+U can choose the wrong magnetic order, or give one to a crystal that really has none.", "With a U, an order of the d orbitals can distort a crystal far more than it really does."], "values": {"is_altermagnet": false, "largest_spin_moment_within_a_sphere_μB": 1.5}, "structure": {"cell": {"a": 5.716, "b": 6.695, "c": 7.147, "alpha": 105.46, "beta": 90.1, "gamma": 115.22}, "sites": [["Y", "1a", 0, 0, 0], ["Y", "1a", 0.0016, 0.9947, 0.4781], ["Y", "1a", 0.3071, 0.6119, 0.1426], ["Y", "1a", 0.6125, 0.2241, 0.2872], ["Y", "1a", 0.617, 0.227, 0.809], ["Co", "1a", 0.0725, 0.611, 0.6441], ["Co", "1a", 0.5601, 0.6114, 0.6429], ["O", "1a", 0.2084, 0.9223, 0.7202], ["O", "1a", 0.2103, 0.9157, 0.2185], ["O", "1a", 0.3107, 0.6131, 0.8162], ["O", "1a", 0.3143, 0.6094, 0.4739], ["O", "1a", 0.404, 0.3051, 0.065], ["O", "1a", 0.4091, 0.2916, 0.566], ["O", "1a", 0.7107, 0.918, 0.2212], ["O", "1a", 0.7282, 0.9311, 0.7217], ["O", "1a", 0.8115, 0.6118, 0.8172], ["O", "1a", 0.8155, 0.611, 0.4668], ["O", "1a", 0.8972, 0.3001, 0.5657], ["O", "1a", 0.9067, 0.308, 0.0683]], "relaxed_in": "r²SCAN+U (U = 2.3 eV on Co)", "starting_structure": "a guess, made by putting other elements into another crystal's structure, and relaxing or resizing it with learned potentials"}, "ground_state": {"method": "r²SCAN+U", "program": "dft", "energy_above_hull_meV_per_atom": 22, "magnetic_order": "antiferromagnetic"}, "notes_on_the_results": {"notes": ["In the calculated order, spins are parallel out to 2.79 Å, and opposed in all of the Co1–Co2 pairs at 2.93 Å. An element's sites are numbered as they come in the structure. The real crystal's pattern can be another.", "It isn't an altermagnet, since a translation takes one spin's atoms to the other's, which makes the two spins' bands the same at every k-point. None of the orders that were searched is one.", "The remaining notes are on the crystal's structure and ground state.", "The crystal's structure is within 0.1 Å of space group C2.", "The crystal's relaxation began in space group C2/m with 19 atoms in the primitive cell, and didn't keep that symmetry."]}}